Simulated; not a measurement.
{"formula": "Sr2BiNiO6", "space_group": "I4/m", "property": "phonon spectrum", "method": {"name": "harmonic phonons by finite displacements in r²SCAN+U", "program": "The DFT code for the forces and phonopy 4.13 for the interpolation, with our own scripts for the force constants and sums", "known_error": "In our tests of r²SCAN on magnetic insulators, mostly with a U, the highest optical frequency at Γ, without any longitudinal shift, was typically 1% from the measured one and at worst 35% (17 crystals), and the entropy, which lacks the spins' part, up to 22% too low (4)."}, "notes": ["The force constants are from frozen waves at 4 distinct wavevectors, on a superlattice that is at least 11 Å across.", "The sums over the modes are given whether or not the crystal survives to each temperature, and leave out anharmonicity, thermal expansion and the spins' part.", "An instability between the calculated wavevectors could be missed, as could a weak one to a uniform strain.", "The Debye temperature is that of a Debye spectrum with the same mean frequency, and can lie far from the usual one, which rests on the sound waves.", "The dispersion's lines are in the reciprocal axes of the conventional cell, and run from Γ up to the wave that doubles the primitive cell. A point with * is interpolated, which is least sure for the lowest branches, and can make a real mode imaginary. Without the LO–TO splitting, its longitudinal modes may be too low at ζ = 0, and any interpolated point is less sure.", "Wavevectors q are in the reciprocal axes of the conventional cell.", "The vibrations are calculated without spin–orbit coupling, which can shift them with such heavy atoms.", "The remaining notes are on the crystal's structure and ground state.", "In our tests on oxides, the gap in r²SCAN with a U missed measured ones by 0.5 eV on average, and was about as often too wide as too narrow.", "r²SCAN+U can choose the wrong magnetic order, or give one to a crystal that really has none."], "caution": "Some of these results are doubtful; see the notes after them.", "values": {"has_imaginary_modes": false, "highest_frequency_cm-1": 639, "optical_frequencies_at_gamma_cm-1": [82, 82, 135, 135, 147, 148, 148, 165, 218, 222, 222, 241, 241, 255, 266, 268, 335, 335, 364, 364, 404, 464, 512, 547, 572, 572, 621], "frequencies_at_zone_boundary_cm-1": {"q = (1/2, 0, 1/2)": [48, 92, 97, 101, 109, 122, 145, 161, 168, 175, 182, 207, 209, 224, 225, 258, 261, 288, 305, 329, 334, 365, 390, 406, 516, 530, 535, 549, 608, 639], "q = (1/2, 1/2, 0)": [62, 84, 84, 105, 107, 127, 143, 147, 154, 158, 201, 235, 238, 247, 260, 266, 269, 270, 294, 296, 323, 383, 390, 411, 491, 547, 568, 568, 598, 604], "q = (0, 0, 1)": [81, 81, 93, 96, 96, 134, 134, 142, 148, 171, 210, 210, 218, 218, 264, 274, 274, 280, 283, 283, 366, 369, 369, 424, 495, 547, 552, 574, 574, 609]}, "dispersion_cm-1": {"(ζ, 0, 0)": {"ζ = 0": [0, 0, 0, 82, 82, 135, 135, 147, 147, 147, 165, 218, 222, 222, 241, 241, 255, 266, 268, 335, 335, 364, 364, 404, 464, 512, 547, 572, 572, 621], "ζ = 1/2*": [74, 80, 96, 98, 112, 129, 136, 159, 163, 166, 179, 208, 219, 240, 247, 261, 264, 271, 283, 314, 365, 373, 379, 404, 496, 534, 548, 549, 604, 639], "ζ = 1": [81, 81, 93, 96, 96, 134, 134, 142, 148, 171, 210, 210, 218, 218, 264, 274, 274, 280, 283, 283, 366, 369, 369, 424, 495, 547, 552, 574, 574, 609]}, "(ζ, ζ, 0)": {"ζ = 0": [0, 0, 0, 82, 82, 135, 135, 147, 147, 147, 165, 218, 222, 222, 241, 241, 255, 266, 268, 335, 335, 364, 364, 404, 464, 512, 547, 572, 572, 621], "ζ = 1/4*": [58, 70, 89, 111, 119, 119, 128, 138, 148, 160, 169, 219, 231, 238, 242, 265, 265, 268, 269, 325, 347, 363, 386, 400, 480, 529, 547, 570, 588, 628], "ζ = 1/2": [62, 84, 84, 105, 107, 127, 143, 147, 154, 158, 201, 235, 238, 247, 260, 266, 269, 270, 294, 296, 323, 383, 390, 411, 491, 547, 568, 568, 598, 604]}, "(0, 0, ζ)": {"ζ = 0": [0, 0, 0, 82, 82, 135, 135, 147, 147, 147, 165, 218, 222, 222, 241, 241, 255, 266, 268, 335, 335, 364, 364, 404, 464, 512, 547, 572, 572, 621], "ζ = 1/2*": [50, 50, 89, 109, 109, 117, 130, 130, 162, 162, 163, 194, 226, 226, 250, 250, 259, 275, 316, 320, 320, 366, 366, 415, 504, 507, 549, 573, 573, 618], "ζ = 1": [81, 81, 93, 96, 96, 134, 134, 142, 148, 171, 210, 210, 218, 218, 264, 274, 274, 280, 283, 283, 366, 369, 369, 424, 495, 547, 552, 574, 574, 609]}}, "density_of_states": {"bin_width_cm-1": 40, "percent_of_modes": [0, 5, 13, 11, 8, 10, 12, 6, 6, 6, 3, 0, 4, 7, 4, 5]}, "mean_frequency_cm-1": 285, "mean_frequency_by_element_cm-1": {"Sr": 130, "Bi": 160, "Ni": 268, "O": 360}, "debye_temperature_of_the_mean_frequency_K": 547, "widest_gap_cm-1": 40, "branch_groups": [{"branches": 24, "range_cm-1": [0, 424], "kinetic_energy_percent": {"O": 51, "Sr": 25, "Bi": 12, "Ni": 12}}, {"branches": 6, "range_cm-1": [464, 639], "kinetic_energy_percent": {"O": 95}}], "zero_point_energy_meV_per_atom": 53.0, "vibrational_free_energy_meV_per_atom": {"50 K": 53, "100 K": 51, "200 K": 39, "298 K": 18, "600 K": -84, "1000 K": -276}, "vibrational_entropy_J_per_K_mol_atoms": {"50 K": 1.8, "100 K": 6.6, "200 K": 16.3, "298 K": 24.0, "600 K": 39.7, "1000 K": 52.0}, "isochoric_heat_capacity_J_per_K_mol_atoms": {"50 K": 4.0, "100 K": 10.3, "200 K": 17.6, "298 K": 20.8, "600 K": 23.7, "1000 K": 24.5}, "isochoric_specific_heat_at_298_K_J_per_g_K": 0.386, "mean_on_site_force_constant_N_per_m": {"Sr": 101, "Bi": 444, "Ni": 299, "O": 145}, "rms_displacement_along_one_axis_at_298_K_Å": {"Sr": 0.086, "Bi": 0.058, "Ni": 0.062, "O": 0.096}, "rms_displacement_along_one_axis_at_0_K_Å": {"Sr": 0.041, "Bi": 0.026, "Ni": 0.036, "O": 0.062}, "rms_displacement_by_axis_at_298_K_Å": {"Sr": {"c": 0.089, "perpendicular to c": 0.085}, "Bi": {"c": 0.055, "perpendicular to c": 0.059}, "Ni": {"c": 0.073, "perpendicular to c": 0.055}, "O": {"c": 0.101, "perpendicular to c": 0.094}}}, "structure": {"cell": {"a": 5.524, "c": 8.447}, "sites": [["Sr", "4d", 0, 0.5, 0.25], ["Bi", "2a", 0, 0, 0], ["Ni", "2b", 0, 0, 0.5], ["O", "4e", 0, 0, 0.2448], ["O", "8h", 0.2052, 0.322, 0]], "relaxed_in": "r²SCAN+U (U = 2.4 eV on Ni)", "starting_structure": "a calculated one from the Alexandria database"}, "ground_state": {"method": "r²SCAN+U", "program": "dft", "energy_above_hull_meV_per_atom": 57, "magnetic_order": "ferromagnetic"}, "notes_on_the_results": {"notes": ["With so small a gap the electrons are smeared by 0.15 eV, as a metal's are, which can put some of them across it.", "The band gap in r²SCAN+U is too small for Born charges, so the LO–TO splitting is left out near Γ, and the top of each band of modes may be too low. So may the highest frequency, and any gap between the bands may be too wide or not be real.", "The zone's boundary is listed only where a wave doubles the cell. The softest mode there has 41% of its kinetic energy on Sr, 37% on Bi and 22% on O. O moves furthest.", "The forces are those of its calculated ferromagnetic order at 0 K.", "The remaining notes are on the crystal's structure and ground state.", "The gap depends on the magnetic order: on the k-points of the final runs in r²SCAN+U, an order with opposed spins at +1.9 meV per Ni has a gap about 0.5 eV wider than the given order's."]}, "run_times": {"this_property": ["r²SCAN+U single point, 47 runs (spin-polarised): from 27 s (10 atoms, 8×8×8 k-mesh) to 3.2 min (20 atoms, 256 k-points) on 16 vCPUs, summing to 56 min.", "phonopy, phonon spectrum and thermal properties from given force constants (10 atoms): 2 s on 4 vCPUs (AMD EPYC).", "phonopy, phonon density of states from given force constants (10 atoms): 2 s on 4 vCPUs (AMD EPYC).", "phonopy, phonon dispersion from given force constants (10 atoms): 1 s on 4 vCPUs (AMD EPYC).", "Together these used 15 vCPU-hours."]}}